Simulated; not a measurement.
{"formula": "Ra2NbMoO6", "space_group": "Fm-3m", "property": "band gap", "method": {"name": "HSE06, without phonons or spin–orbit coupling", "program": "dft", "known_error": "In our one test on a magnet of a 4d or 5d metal HSE06's gap was about 2 eV wider than the measured one, and in 44 magnetic insulators of 3d metals it missed by 0.7 eV on average."}, "notes": ["Whether the gap is direct is judged in the zone of the magnetic cell, which is twice as large as the crystal's primitive cell and folds its bands.", "Spin–orbit coupling, which is left out, may change this gap.", "An atomic sphere holds only a third to three quarters of a 4d or 5d ion's spin.", "The remaining notes are on the crystal's structure and ground state.", "Nearly all the compounds of Ra from which the hull is built are copies of like elements' compounds, so a missing competing phase is likelier than usual.", "The gap in r²SCAN+U may be too narrow, but a U on Mo or W can also open a gap in a crystal that is really a metal.", "r²SCAN+U can choose the wrong magnetic order, or give one to a crystal that really has none."], "caution": "Some of these results are doubtful; see the notes after them.", "values": {"band_gap_eV": 1.38, "gap_type": "indirect", "least_direct_gap_eV": 1.85, "band_gap_with_spin_orbit_eV": null, "sizes_of_the_largest_moments_within_atomic_spheres_μB": {"Mo": 1.66}}, "structure": {"cell": {"a": 8.322}, "sites": [["Ra", "8c", 0.25, 0.25, 0.25], ["Nb", "4a", 0, 0, 0], ["Mo", "4b", 0.5, 0.5, 0.5], ["O", "24e", 0.2416, 0, 0]], "relaxed_in": "r²SCAN+U (U = 2.7 eV on Mo)", "starting_structure": "a guess, made by putting other elements into another crystal's structure, with its cell estimated from like compounds, by learned potentials and a fit to DFT's volumes"}, "ground_state": {"method": "r²SCAN+U", "program": "dft", "energy_above_hull_meV_per_atom": 0, "band_gap_eV": 1.61, "band_gap_with_spin_orbit_eV": 1.61, "magnetic_order": "antiferromagnetic"}, "notes_on_the_results": {"notes": ["HSE06 can hold up moments and open a false gap in a compound of a 4d or 5d metal that is really a metal, as many ruthenates and molybdates are.", "HSE06 with spin–orbit coupling isn't set up here for magnets. The change that the coupling makes in r²SCAN+U would leave a gap of 1.38 eV, but what it does to this partly filled shell there needn't hold in HSE06.", "The remaining notes are on the crystal's structure and ground state.", "The lowest calculated mixture of competing phases rests on the fitted energy of Mo, with which that metal's compounds are usually off by 0.1 eV for each of its atoms, and seldom by over 0.3. Alloys and other metal-rich compounds of Mo are left out in r²SCAN+U, and one of them might lower the mixture."]}, "run_times": {"this_property": ["HSE06 single point with band energies (20 atoms, 3×3×3 k-mesh, bands at 6 k-points, spin-polarised): 28 s on 32 vCPUs (Intel Xeon).", "PBEsol+U single point (20 atoms, 8 k-points, spin-polarised): 7 s on 4 vCPUs (Intel Xeon).", "HSE06 single point (20 atoms, 3×3×3 k-mesh, spin-polarised): 17 s on 16 vCPUs (AMD EPYC).", "Together these used 20 vCPU-minutes."]}}